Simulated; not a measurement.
{"material": "amorphous SiO₂/largely crystalline HfO₂ with an oxide layer of 50% Dy and 50% Sm", "family": "dipole layers between amorphous silica and largely crystalline hafnia", "design": {"dopant": "Dy", "codopant": "Sm", "share": 50}, "added_cations_1e14_per_cm2": {"Dy": 3.63, "Sm": 3.63}, "method": "Learned potentials made this structure. NEP89 quenched the two films, and PET-MAD relaxed them, and then, with every mass set to 25 u, melted the middle of the stack at 5000 K, held it at 3200 K for 4.5 ps, cooled it to 1400 K in 9 ps and then to 100 K, and relaxed it. r²SCAN in our DFT code at 500 eV (PAW, Γ point, dipole correction) then relaxed it for up to 12 steps, towards 0.12 eV/Å. Atoms tagged 0 stayed where the potentials put them, and those tagged 2 moved as one body. The undoped stacks' and crystalline oxides' values were calculated beforehand in our DFT code, with the same PAW files. A threshold shift is the vacuum step of a blank, which is the same stack with a layer of HfO₂, less this stack's. The learned potential is poor for open 4f shells, so it melted Y in place of Dy, and only the DFT relaxation tells the two apart. There Dy is trivalent, with its 4f electrons held in the core, so their levels are left out of the gap. The learned potential is poor for open 4f shells, so it melted Y in place of Sm, and only the DFT relaxation tells the two apart. There Sm is trivalent, with its 4f electrons held in the core, so their levels are left out of the gap.", "check_against_measurements": "This method missed its check: for six elements, differences between mean shifts were 0.32 V off, where 0.25 was allowed and predicting no change gives 0.44. That supports a large change's direction, and not its size. The other quantities are unchecked. Measured with Dy alone, in other stacks: about −0.25 V from a 1 nm cap, of which an unknown share reached the interface (Van Elshocht et al., Journal of Vacuum Science and Technology B 27, 209, 2009). No measured shift was compared for Sm.", "limits": "There is no silicon channel, gate metal or fixed charge, and the layer was put at the interface by hand. The potentials have no explicit long-range electrostatics. PET-MAD's energies favour large dipoles more than r²SCAN's do, so it probably exaggerates differences between layers. The slab's free faces can set its gap. The melt's height is fixed by an assumed volume for each oxide, which the added thickness mostly repeats.", "note": "This is one small glass. Its step scatters from glass to glass by 0.6 to 1.2 V, depending on the layer, so only the mean of many is a prediction. A state's shares are as our DFT code divides it among the atoms, and another division would give other shares.", "caution": "Some of these results are doubtful; see the notes after them.", "zero_of_the_shifts": "The blank only adds HfO₂ to HfO₂, which should shift nothing, yet its vacuum step lies 0.26 ± 0.05 V from that of the stack with no layer, for an unknown cause. So the zero of these shifts is unsure by about that much, and those from the blank were mostly more negative than the measured ones.", "threshold_shift_of_all_cells_V": {"mean": -0.524, "standard_error": 0.077, "cells": 128, "mean_from_the_stack_with_no_layer": -0.259}, "r2SCAN": {"vacuum_step_hafnia_less_silica_eV": 0.918, "slab_gap_eV": 2.215, "highest_filled_state_shares": {"Si": 0.0, "O": 0.95, "Hf": 0.04, "Sm": 0.01, "Dy": 0.0}, "lowest_empty_state_shares": {"Si": 0.49, "O": 0.51, "Hf": 0.0, "Sm": 0.0, "Dy": 0.0}, "threshold_shift_V": -2.311, "largest_force_left_eV_per_angstrom": 0.108, "dopants": {"Dy": {"effective_coordination_number": 5.55, "oxygen_bond_angstrom": 2.262, "share_of_its_oxygens_on_Si": 0.2, "share_of_its_oxygens_on_Hf": 0.8}, "Sm": {"effective_coordination_number": 5.57, "oxygen_bond_angstrom": 2.326, "share_of_its_oxygens_on_Si": 0.3, "share_of_its_oxygens_on_Hf": 0.75}}, "Si_O_Si_bridges": 43, "oxygens_on_one_Si": 9, "O_O_bonds": 0}, "structure_from_the_learned_potentials": {"cell_angstrom": [10.5, 10.5, 29.0], "elements": "Si O O O O O O O O O Si Si O Si O O O O O Si O O Si Si Si O O Si O O O O O Si Si Si Si O O O Si O Si O O Si O Si O O O O O O O Si Si O O Si O Si Si O O Si O O O O O Si Hf Hf O Hf Hf O O O Hf O Hf O O O O O O O O O O O Hf Hf O O O O O O O O O O O Hf O O O Hf O Hf Hf O Hf O O Hf O Hf Hf O O Hf O O Hf O O Hf Hf O Hf O O O Hf O Hf O O Hf Sm O Dy Dy O Sm O O Dy O O O Sm O O Sm Dy O O O", "tags": "01001000000011111010000110011010001111010101011010101011001001100001111011121212221222222221112211222112122112121211121212221112211121211112122111111111111111111111", "positions_angstrom": [[1.001, 0.464, 6.139], [0.652, 9.622, 10.227], [0.733, 9.462, 5.512], [10.414, 1.648, 5.797], [0.863, 7.778, 12.007], [9.079, 9.995, 8.476], [3.467, 5.588, 7.351], [7.79, 6.24, 5.151], [2.524, 7.428, 5.526], [0.857, 7.606, 7.464], [3.625, 1.691, 6.602], [9.263, 5.832, 5.733], [10.475, 1.52, 9.724], [2.342, 10.106, 14.232], [7.007, 1.585, 12.82], [4.188, 6.217, 14.122], [7.796, 4.047, 12.048], [1.061, 4.887, 7.7], [9.463, 1.99, 12.103], [0.24, 6.236, 8.093], [2.949, 3.075, 7.089], [9.174, 3.035, 7.83], [0.988, 7.881, 5.861], [8.704, 4.833, 10.968], [2.456, 4.119, 11.196], [4.939, 6.402, 5.202], [7.831, 2.153, 5.773], [0.061, 2.488, 10.996], [0.268, 6.558, 9.64], [4.55, 7.909, 7.283], [4.588, 9.589, 9.96], [6.599, 3.22, 7.83], [0.977, 0.293, 7.744], [2.572, 4.368, 7.963], [7.862, 2.425, 11.788], [0.042, 0.057, 9.064], [0.395, 6.465, 11.242], [7.209, 9.125, 10.315], [10.41, 6.859, 5.141], [10.422, 3.809, 16.396], [3.802, 6.824, 6.318], [7.695, 2.34, 10.11], [9.294, 2.764, 6.207], [7.924, 4.866, 9.524], [5.089, 1.95, 5.935], [5.739, 8.475, 10.653], [2.831, 4.161, 9.576], [7.906, 3.385, 8.808], [1.593, 2.744, 11.454], [3.947, 0.714, 7.836], [5.057, 3.89, 14.631], [9.305, 6.053, 7.358], [1.509, 10.145, 12.804], [6.349, 5.993, 7.313], [1.534, 5.386, 11.611], [3.847, 4.639, 13.824], [7.565, 9.588, 8.806], [6.233, 4.165, 5.376], [9.443, 9.623, 12.3], [6.339, 5.727, 5.706], [6.504, 0.295, 8.581], [4.966, 0.028, 8.78], [0.435, 9.354, 11.868], [2.498, 0.951, 5.691], [7.126, 8.416, 7.788], [6.422, 2.822, 6.243], [9.533, 4.225, 5.481], [10.006, 3.936, 10.523], [5.595, 7.232, 9.602], [3.71, 4.167, 12.229], [5.408, 8.276, 12.138], [5.906, 7.376, 8.018], [8.89, 2.531, 19.823], [0.046, 5.176, 17.928], [1.375, 1.445, 17.894], [8.783, 7.038, 23.43], [7.19, 5.443, 18.669], [1.779, 8.293, 21.846], [9.542, 1.421, 15.498], [1.782, 0.318, 22.041], [3.532, 9.705, 22.33], [5.282, 8.293, 21.848], [5.675, 5.718, 15.91], [0.035, 5.889, 23.854], [3.532, 3.082, 23.801], [8.782, 5.566, 22.044], [0.032, 8.328, 23.803], [5.28, 3.042, 21.845], [7.028, 3.081, 23.8], [7.031, 8.331, 23.806], [3.533, 0.642, 23.854], [6.637, 7.185, 15.044], [1.44, 6.483, 18.684], [6.878, 1.766, 19.494], [3.532, 4.454, 22.33], [0.032, 9.703, 22.332], [7.427, 4.816, 16.43], [3.374, 9.597, 20.068], [0.032, 3.08, 23.799], [7.031, 0.641, 23.859], [1.782, 3.043, 21.845], [7.172, 9.56, 20.072], [0.102, 4.15, 20.041], [3.533, 5.891, 23.857], [3.462, 4.158, 20.245], [8.781, 8.293, 21.848], [5.284, 0.317, 22.04], [3.331, 5.435, 18.611], [3.842, 0.189, 13.979], [5.281, 5.568, 22.041], [1.507, 0.42, 15.382], [7.031, 9.704, 22.334], [3.612, 7.016, 19.734], [1.783, 7.038, 23.428], [5.268, 2.965, 19.768], [9.009, 6.559, 18.395], [8.573, 2.915, 16.555], [8.781, 0.317, 22.045], [3.707, 6.058, 16.715], [5.282, 1.788, 23.428], [0.018, 8.974, 20.178], [8.782, 1.789, 23.43], [5.281, 7.038, 23.43], [7.03, 5.892, 23.854], [9.072, 1.404, 17.969], [3.27, 0.315, 18.024], [1.694, 9.374, 17.871], [0.032, 0.641, 23.855], [1.783, 1.79, 23.428], [8.768, 9.215, 17.86], [1.923, 4.012, 18.03], [1.858, 8.287, 19.623], [7.03, 4.454, 22.33], [0.055, 1.572, 20.215], [0.033, 4.454, 22.329], [5.046, 9.836, 17.893], [8.738, 3.95, 18.365], [3.608, 1.751, 19.429], [8.666, 8.229, 19.716], [1.785, 5.568, 22.038], [10.409, 0.022, 16.875], [3.528, 8.332, 23.8], [8.781, 3.043, 21.846], [1.63, 2.677, 19.699], [2.095, 6.583, 15.344], [2.696, 8.568, 14.692], [8.55, 0.106, 13.979], [8.633, 7.51, 16.277], [2.414, 4.372, 14.584], [5.08, 8.594, 14.198], [6.153, 6.864, 17.628], [9.34, 6.137, 11.66], [5.365, 1.563, 14.856], [6.834, 1.918, 16.429], [0.094, 6.44, 16.248], [9.65, 9.259, 15.456], [7.046, 0.252, 17.915], [3.792, 1.579, 16.524], [6.553, 10.112, 14.801], [1.834, 2.664, 16.065], [5.339, 8.269, 19.524], [6.998, 4.176, 20.28], [7.108, 6.914, 20.04], [5.258, 4.42, 18.338]]}, "structure_after_r2SCAN": {"cell_angstrom": [10.5, 10.5, 29.0], "elements": "Si O O O O O O O O O Si Si O Si O O O O O Si O O Si Si Si O O Si O O O O O Si Si Si Si O O O Si O Si O O Si O Si O O O O O O O Si Si O O Si O Si Si O O Si O O O O O Si Hf Hf O Hf Hf O O O Hf O Hf O O O O O O O O O O O Hf Hf O O O O O O O O O O O Hf O O O Hf O Hf Hf O Hf O O Hf O Hf Hf O O Hf O O Hf O O Hf Hf O Hf O O O Hf O Hf O O Hf Sm O Dy Dy O Sm O O Dy O O O Sm O O Sm Dy O O O", "tags": "01001000000011111010000110011010001111010101011010101011001001100001111011121212221222222221112211222112122112121211121212221112211121211112122111111111111111111111", "positions_angstrom": [[1.001, 0.464, 6.139], [0.753, 9.449, 10.04], [0.733, 9.462, 5.512], [10.414, 1.648, 5.797], [0.887, 7.7, 11.964], [9.079, 9.995, 8.476], [3.467, 5.588, 7.351], [7.79, 6.24, 5.151], [2.524, 7.428, 5.526], [0.857, 7.606, 7.464], [3.625, 1.691, 6.602], [9.263, 5.832, 5.733], [10.491, 1.412, 9.772], [2.425, 9.943, 13.908], [6.937, 1.427, 12.642], [4.333, 6.049, 13.828], [7.775, 3.95, 12.039], [1.061, 4.887, 7.7], [9.421, 1.917, 12.096], [0.24, 6.236, 8.093], [2.949, 3.075, 7.089], [9.174, 3.035, 7.83], [0.988, 7.881, 5.861], [8.706, 4.76, 10.998], [2.457, 4.022, 11.136], [4.939, 6.402, 5.202], [7.831, 2.153, 5.773], [0.047, 2.403, 11.019], [0.225, 6.511, 9.642], [4.55, 7.909, 7.283], [4.598, 9.584, 9.961], [6.599, 3.22, 7.83], [0.977, 0.293, 7.744], [2.572, 4.368, 7.963], [7.831, 2.338, 11.724], [0.057, -0.011, 9.044], [0.413, 6.377, 11.236], [7.203, 9.111, 10.3], [10.41, 6.859, 5.141], [10.46, 3.665, 15.996], [3.802, 6.824, 6.318], [7.701, 2.301, 10.052], [9.294, 2.764, 6.207], [7.94, 4.848, 9.545], [5.089, 1.95, 5.935], [5.738, 8.453, 10.642], [2.81, 4.066, 9.528], [7.906, 3.385, 8.808], [1.578, 2.677, 11.468], [3.947, 0.714, 7.836], [5.114, 3.7, 14.348], [9.305, 6.053, 7.358], [1.565, 10.116, 12.513], [6.349, 5.993, 7.313], [1.577, 5.313, 11.554], [3.941, 4.507, 13.561], [7.565, 9.588, 8.806], [6.233, 4.165, 5.376], [9.474, 9.572, 11.976], [6.339, 5.727, 5.706], [6.504, 0.295, 8.581], [4.965, 0.052, 8.806], [0.486, 9.26, 11.674], [2.498, 0.951, 5.691], [7.126, 8.416, 7.788], [6.422, 2.822, 6.243], [9.533, 4.225, 5.481], [9.994, 3.847, 10.529], [5.593, 7.211, 9.588], [3.832, 4.028, 11.972], [5.442, 8.214, 12.117], [5.906, 7.376, 8.018], [8.848, 2.209, 19.393], [0.085, 4.928, 17.572], [1.407, 1.177, 17.523], [8.805, 6.753, 22.983], [7.26, 5.185, 18.298], [1.802, 8.008, 21.399], [9.716, 1.26, 15.109], [1.805, 0.033, 21.593], [3.554, 9.42, 21.882], [5.304, 8.008, 21.401], [5.8, 5.487, 15.57], [0.057, 5.604, 23.406], [3.554, 2.797, 23.354], [8.804, 5.281, 21.597], [0.054, 8.043, 23.355], [5.303, 2.757, 21.397], [7.05, 2.796, 23.353], [7.054, 8.046, 23.358], [3.556, 0.356, 23.407], [6.792, 6.927, 14.682], [1.532, 6.28, 18.101], [6.861, 1.464, 19.008], [3.555, 4.168, 21.882], [0.054, 9.418, 21.885], [7.554, 4.617, 16.058], [3.392, 9.319, 19.586], [0.055, 2.795, 23.352], [7.053, 0.356, 23.412], [1.805, 2.758, 21.397], [7.171, 9.271, 19.603], [0.191, 3.942, 19.608], [3.555, 5.606, 23.41], [3.499, 3.875, 19.8], [8.804, 8.008, 21.401], [5.306, 0.032, 21.593], [3.389, 5.165, 18.203], [3.902, 0.06, 13.669], [5.303, 5.282, 21.594], [1.594, 0.147, 15.102], [7.054, 9.418, 21.887], [3.619, 6.718, 19.37], [1.806, 6.753, 22.981], [5.293, 2.689, 19.321], [9.075, 6.304, 18.047], [8.669, 2.712, 16.168], [8.803, 0.032, 21.598], [3.859, 5.914, 16.374], [5.305, 1.503, 22.981], [0.047, 8.697, 19.744], [8.804, 1.504, 22.982], [5.304, 6.753, 22.983], [7.053, 5.607, 23.407], [9.11, 1.135, 17.536], [3.277, 0.04, 17.631], [1.676, 9.106, 17.452], [0.055, 0.356, 23.408], [1.806, 1.505, 22.98], [8.869, 8.952, 17.459], [1.974, 3.769, 17.604], [1.887, 8.002, 19.205], [7.053, 4.169, 21.882], [0.059, 1.342, 19.786], [0.055, 4.169, 21.882], [4.953, 9.416, 17.328], [8.792, 3.68, 17.995], [3.642, 1.465, 19.027], [8.682, 7.967, 19.307], [1.807, 5.283, 21.59], [10.483, -0.255, 16.582], [3.55, 8.047, 23.352], [8.804, 2.757, 21.398], [1.655, 2.424, 19.285], [2.087, 6.44, 15.112], [2.732, 8.398, 14.306], [8.613, -0.049, 13.756], [8.675, 7.27, 15.899], [2.479, 4.243, 14.228], [5.124, 8.431, 14.249], [6.284, 6.672, 17.242], [9.383, 6.028, 11.712], [5.4, 1.444, 14.553], [6.908, 1.832, 16.019], [0.033, 6.206, 15.844], [9.702, 9.063, 15.068], [7.022, -0.078, 17.318], [3.882, 1.362, 16.2], [6.683, 9.977, 14.792], [1.815, 2.424, 15.615], [5.358, 7.969, 19.087], [7.033, 3.857, 19.84], [7.131, 6.622, 19.668], [5.32, 4.194, 17.902]]}, "notes_on_the_results": {"known_limit": "Where our DFT code holds a lanthanide's 4f shell in the core, it uses pslibrary's PAW files with an added f projector. That projector was set by agreement with VASP, so a repeat in VASP isn't wholly independent. "}, "run_times": ["melt and quench of 2 cells with the learned potential PET-MAD, 64 runs (164 atoms): 3,714 to 6,602 s each on 4 vCPUs (AMD EPYC).", "r²SCAN relaxation in our DFT code, 128 runs (164 atoms): 125 to 1,239 s each on 16 vCPUs (AMD EPYC, Intel Xeon).", "HSE06 single point in our DFT code, 4 runs (164 atoms): 522 to 854 s each on 16 vCPUs (AMD EPYC, Intel Xeon)."]}